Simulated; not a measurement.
{"formula": "Ca4Al5Ge6", "space_group": "Cmc2_1", "property": "electric field gradients and quadrupole couplings", "method": {"name": "r²SCAN", "program": "dft", "known_error": "In our tests on 74 crystals, 83 quadrupole couplings of various elements lay typically 10% from the measured ones, and within 25% four times in five, though small ones can be far off."}, "notes": ["The gradients are for atoms at rest. Vzz is the tensor's principal value of largest size. A coupling is the size of eQVzz/h, for the isotope's tabulated quadrupole moment Q (Stone, IAEA, INDC(NDS)-0833, 2021). A site's number counts its element's sites in the structure's order."], "caution": "Some of these results are doubtful; see the notes after them.", "values": {"sites": {"Ca1": {"Vzz_1e21_V_per_m2": -0.4, "asymmetry": 0.4, "isotope": "43Ca", "quadrupole_coupling_size_MHz": 0.392, "highest_NQR_line_MHz": 0.083}, "Ca2": {"Vzz_1e21_V_per_m2": -0.96, "asymmetry": 0.64, "isotope": "43Ca", "quadrupole_coupling_size_MHz": 0.947, "highest_NQR_line_MHz": 0.194}, "Ca3": {"Vzz_1e21_V_per_m2": 0.93, "asymmetry": 0.47, "isotope": "43Ca", "quadrupole_coupling_size_MHz": 0.922, "highest_NQR_line_MHz": 0.193}, "Ca4": {"Vzz_1e21_V_per_m2": 0.99, "asymmetry": 0.73, "isotope": "43Ca", "quadrupole_coupling_size_MHz": 0.979, "highest_NQR_line_MHz": 0.198}, "Al1": {"Vzz_1e21_V_per_m2": 1.82, "asymmetry": 0.35, "Vzz_axis": "along a", "isotope": "27Al", "quadrupole_coupling_size_MHz": 6.44, "highest_NQR_line_MHz": 1.89}, "Al2": {"Vzz_1e21_V_per_m2": 1.71, "asymmetry": 0.35, "Vzz_axis": "along a", "isotope": "27Al", "quadrupole_coupling_size_MHz": 6.04, "highest_NQR_line_MHz": 1.77}, "Al3": {"Vzz_1e21_V_per_m2": 1.38, "asymmetry": 0.85, "Vzz_axis": "towards a neighbouring Ge", "isotope": "27Al", "quadrupole_coupling_size_MHz": 4.89, "highest_NQR_line_MHz": 1.32}, "Al4": {"Vzz_1e21_V_per_m2": 0.9, "asymmetry": 0.24, "Vzz_axis": "towards a neighbouring Ge", "isotope": "27Al", "quadrupole_coupling_size_MHz": 3.2, "highest_NQR_line_MHz": 0.95}, "Al5": {"Vzz_1e21_V_per_m2": 1.14, "asymmetry": 0.1, "Vzz_axis": "at 84° to its shortest bond (to Ge)", "isotope": "27Al", "quadrupole_coupling_size_MHz": 4.05, "highest_NQR_line_MHz": 1.21}, "Ge1": {"Vzz_1e21_V_per_m2": -10.7, "asymmetry": 0.89, "isotope": "73Ge", "quadrupole_coupling_size_MHz": 50.8, "highest_NQR_line_MHz": 7.89}, "Ge2": {"Vzz_1e21_V_per_m2": -3.75, "asymmetry": 0.2, "isotope": "73Ge", "quadrupole_coupling_size_MHz": 17.8, "highest_NQR_line_MHz": 2.95}, "Ge3": {"Vzz_1e21_V_per_m2": -3.69, "asymmetry": 0.07, "isotope": "73Ge", "quadrupole_coupling_size_MHz": 17.5, "highest_NQR_line_MHz": 2.91}, "Ge4": {"Vzz_1e21_V_per_m2": 13.5, "asymmetry": 0.97, "isotope": "73Ge", "quadrupole_coupling_size_MHz": 64.0, "highest_NQR_line_MHz": 9.8}, "Ge5": {"Vzz_1e21_V_per_m2": 1.57, "asymmetry": 0.23, "isotope": "73Ge", "quadrupole_coupling_size_MHz": 7.42, "highest_NQR_line_MHz": 1.23}, "Ge6": {"Vzz_1e21_V_per_m2": -11.6, "asymmetry": 0.41, "isotope": "73Ge", "quadrupole_coupling_size_MHz": 55.0, "highest_NQR_line_MHz": 9.04}}}, "structure": {"cell": {"a": 4.378, "b": 19, "c": 15.547}, "sites": [["Ca", "4a", 0, 0.0059, 0], ["Ca", "4a", 0, 0.0277, 0.2717], ["Ca", "4a", 0, 0.1694, 0.8099], ["Ca", "4a", 0, 0.1761, 0.4456], ["Al", "4a", 0, 0.1446, 0.1305], ["Al", "4a", 0, 0.2978, 0.1286], ["Al", "4a", 0, 0.3485, 0.7682], ["Al", "4a", 0, 0.3557, 0.4868], ["Al", "4a", 0, 0.4329, 0.1854], ["Ge", "4a", 0, 0.1197, 0.6235], ["Ge", "4a", 0, 0.217, 0.9955], ["Ge", "4a", 0, 0.2227, 0.2627], ["Ge", "4a", 0, 0.4293, 0.8997], ["Ge", "4a", 0, 0.4322, 0.631], ["Ge", "4a", 0, 0.441, 0.356]], "relaxed_in": "r²SCAN", "starting_structure": "a calculated one from the Alexandria database"}, "ground_state": {"method": "r²SCAN", "program": "dft", "energy_above_hull_meV_per_atom": 71, "magnetic_order": "none"}, "notes_on_the_results": {"notes": ["By Löwdin's projections, Al1's p orbital along the axis of Vzz holds 0.57 electrons, and the two across it 0.66 each on average; Al2's p orbital along the axis of Vzz holds 0.59 electrons, and the two across it 0.65 each on average; Al3's p orbital along the axis of Vzz holds 0.61 electrons, and the two across it 0.68 each on average. These counts move charge from anions to cations, so they compare only between sites with like neighbours, and to about 0.03 electron. In our tests an imbalance of under 0.2 electron followed the gradient poorly.", "At Ca1, Ca2, Ca3, Ca4, Ge1, Ge2, Ge3, Ge4, Ge5 and Ge6, a coarser mesh of k-points may change the gradient by up to a quarter, or by 0.04 × 10²¹ V/m² where it is small.", "Where the asymmetry is near 1, Vzz's sign and axis say little."]}, "run_times": {"this_property": ["r²SCAN single point with electric field gradients, 2 runs (30 atoms): 27 s (180 k-points) and 51 s (96 k-points) on 16 vCPUs.", "r²SCAN single point (30 atoms, 160 k-points): 2.1 min on 16 vCPUs (Intel Xeon).", "Together these used 54 vCPU-minutes."]}}